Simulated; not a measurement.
{"formula": "Pa2FePt3Si4", "space_group": "P-4m2", "property": "Mössbauer parameters", "of": {"nucleus": "57Fe"}, "method": {"name": "r²SCAN", "program": "dft", "known_error": ""}, "notes": ["The parameters are for atoms at rest. Velocities are for the γ ray of 14.41 keV. The splitting has the sign of eQVzz, for the excited level's tabulated quadrupole moment Q of +160 mb (Stone, IAEA, INDC(NDS)-0833, 2021).", "The isomer shift is against α-iron, at room temperature, from the density at the nucleus by a straight line that is fitted to the measured shifts of 37 sites. A negative field opposes the moment. The field's orbital and dipolar parts are left out. It isn't given as a value for a metal that is under two thirds Fe or has a platinum metal, since in our tests it was 8 to 20 T too small in FeNi, FePt and FeRh, so a small one can even have the wrong sign.", "Spin–orbit coupling is left out, which can move the gradients at and beside Pa and Pt. In our tests it moved some heavy elements' by next to nothing, and Bi's in Bi₂Se₃ by over half.", "The gradients are those of the magnetic state, whose order, uneven filling of the orbitals or slight distortion can give a site a gradient or an asymmetry that the structure's symmetry forbids.", "The remaining notes are on the crystal's structure and ground state.", "Few compounds of Pa have been made, so a missing competing phase is likelier than usual.", "DFT can miss strong correlation in the 5f bands of protactinium, so the real states at the Fermi level may be quite different.", "r²SCAN can give a metal moments that are too large, or that the real one lacks, and can choose the wrong order."], "structure": {"cell": {"a": 4.164, "c": 9.665}, "sites": [["Pa", "2g", 0, 0.5, 0.2392], ["Fe", "1a", 0, 0, 0], ["Pt", "1b", 0.5, 0.5, 0], ["Pt", "2g", 0, 0.5, 0.6252], ["Si", "1c", 0.5, 0.5, 0.5], ["Si", "1d", 0, 0, 0.5], ["Si", "2g", 0, 0.5, 0.8734]], "relaxed_in": "r²SCAN", "starting_structure": "a calculated one from the Alexandria database"}, "values": {"sites": {"Fe": {"isomer_shift_mm_per_s": 0.3, "quadrupole_splitting_mm_per_s": -0.38, "Vzz_1e21_V_per_m2": -2.29, "asymmetry": 0, "Vzz_axis": "along c", "contact_hyperfine_field_T": null, "spin_moment_in_atomic_sphere_μB": 1.93}}}, "ground_state": {"method": "r²SCAN", "program": "dft", "energy_above_hull_meV_per_atom": 0, "magnetic_order": "antiferromagnetic"}, "notes_on_the_results": {"notes": ["At Fe the calculation gives a contact hyperfine field of −8.9 T.", "By Löwdin's projections, Fe's d orbitals hold 6.88 electrons, and dxy + dx²−y² − (dxz + dyz)/2 − dz² is +0.08, with z along the axis of Vzz. These counts move charge from anions to cations, so they compare only between sites with like neighbours, and to about 0.03 electron. A positive imbalance makes Vzz more positive, but uneven p orbitals, which aren't counted, often outweigh it."]}, "run_times": {"this_property": ["r²SCAN single point with electric field gradients, 2 runs (20 atoms, spin-polarised): 2.2 min (576 k-points) and 2.5 min (288 k-points) on 16 vCPUs.", "r²SCAN single point (20 atoms, 288 k-points, spin-polarised): 2.8 min on 16 vCPUs (Intel Xeon).", "Together these used 2.0 vCPU-hours."]}}